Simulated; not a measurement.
{"formula": "Zr3Tc", "space_group": "Immm", "property": "optical response and colour of a metal", "method": {"name": "r²SCAN", "program": "dft", "known_error": "In our tests on 21 metals, its reflectance near 633 nm missed the measured one by 4 percentage points in the median, but by 19 to 28 in copper, TiN and AuAl₂, and in an earlier test by 38 in VN."}, "notes": ["The spectrum is that of independent particles, without local fields or spin–orbit coupling. The free electrons' damping isn't calculated, but taken as 0.1 eV. The transitions between bands are smeared by 0.1 eV, and their lifetimes, which would smooth peaks and dips, are left out.", "A reflectance is a flat surface's at normal incidence, and the colour is that of its mirror reflection in daylight. They and ε are means over polarisations. The film is free-standing and has that mean ε, and the sunlight is AM1.5G. The sphere is far smaller than the wavelength, and a value for a range is a mean over photon energy. The dip is the lowest clear local minimum from 390 to 750 nm, and its place is only rough.", "The lowest plasmon is taken as the first energy at which ε₁ rises through zero with an ε₂ under 2, or under 5 if that zero is sharp. The strongest peak of energy loss can lie far higher. Over 8 eV ε₁ often grazes zero, so the plasmon can be many eV wide, and another zero could have counted. Its energy hasn't been tested against measurement."], "values": {"unscreened_plasma_energy_of_free_electrons_eV": 4.43, "least_unscreened_plasma_energy_over_polarisations_eV": 4.25, "polarisation_of_plasmon_and_onset": "none, as they are those of the mean ε", "lowest_plasmon_eV": 10.22, "interband_onset_eV": null, "reflectance_percent": {"450 nm": 56, "550 nm": 53, "633 nm": 54, "650 nm": 54}, "permittivity_at_633_nm": {"ε1": 5.2, "ε2": 23}, "dip_in_reflectance": {"wavelength_nm": 580, "reflectance_percent": 53}, "interband_ε2": {"0.5 eV": 54, "0.75 eV": 42, "1 eV": 33, "1.25 eV": 29, "1.5 eV": 24, "2 eV": 23, "3 eV": 22, "5 eV": 9.9}, "colour_CIELAB": {"L*": 78, "a*": 1, "b*": -3, "C*": 3}, "sunlight_absorbed_by_an_opaque_piece_percent": 42, "daylight_through_a_10_nm_film_percent": 18, "width_of_hyperbolic_range_eV": 0.0, "absorption_of_a_small_sphere_in_water_um2_per_um3": {"400 to 700 nm": 10, "700 to 1350 nm": 4.9}, "mean_interband_ε2_from_800_to_2500_nm": 35}, "structure": {"cell": {"a": 3.366, "b": 4.925, "c": 9.938}, "sites": [["Zr", "2a", 0, 0, 0], ["Zr", "4j", 0.5, 0, 0.2849], ["Tc", "2c", 0.5, 0.5, 0]], "relaxed_in": "r²SCAN", "starting_structure": "a calculated one from the Alexandria database"}, "ground_state": {"method": "r²SCAN", "program": "dft", "energy_above_hull_meV_per_atom": 4, "magnetic_order": "none"}, "notes_on_the_results": {"notes": ["The free electrons' plasma energy is 4.43 eV (4.6 along a, 4.3 along b and 4.4 along c). The mean ε₁ first rises through zero at 1.32 eV, but with an ε₂ of 27 that is too damped to count as a plasmon. The lowest zero that is sharp, or has little loss, is the plasmon at 10.22 eV.", "The mean ε₂ of the transitions between bands is already over 1 at 0.3 eV, the lowest energy that is looked at, so no onset is given. A clear window, in which it stays under 1 just above the plasmon, is looked for only where the plasmon lies under 5 eV.", "At 633 nm, depending on the polarisation, it reflects 55% along a, 55% along b and 51% along c, a contrast of 4 points.", "The absorption of a small sphere of it in water has no strong, clear peak between 0.5 and 5 eV, but rises to 51 μm² per μm³ by 5 eV. The sphere's plasmon needs ε₁ near −3.5 and a small ε₂.", "From 3.06 eV to 3.29 eV, ε₁ is negative for one polarisation and positive for another, and that is the widest of several such stretches. But to count as hyperbolic it has to be larger in size than ε₂ in both, and no such range is 0.05 eV wide. Within that stretch it comes nearest at 3.20 eV, where ε is −0.38 + 22i along a, −4.6 + 22i along b and 1.6 + 21i along c."]}, "run_times": {"this_property": ["r²SCAN single point with independent-particle optics (4 atoms, 960 k-points, 480-point k-mesh for the optics, 72 bands, k·p interpolation between the k-points): 55 s on 4 vCPUs (Intel Xeon)."]}}